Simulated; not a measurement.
{"formula": "MnPt6Ga", "space_group": "P4/mmm", "property": "relaxed structure and formation energy", "method": {"name": "r²SCAN", "program": "our DFT code", "known_error": "On magnetic metals in our tests, it missed measured formation enthalpies by 0.08 eV per atom and volumes by 2% on average. Its competing phases and elements may have used any of our builds. Put on one zero, their energies agreed within 0.13 meV per atom in nine of ten, but about one magnetic run in fifty ended in another state."}, "notes": ["A learned potential took the relaxation's first steps, and DFT finished it. No distortion of lower symmetry was looked for, except any that an order of spins or orbitals brings, so the crystal may be unstable against one.", "The values with spin–orbit coupling rest on a further run, with no atom moved and the spins started along c. All the others leave it out. In our tests on six compounds, our DFT code and VASP differed by 0.01 eV per atom on average in the coupling's effect on the formation energy.", "The hull is built from a list of measured and predicted phases of these elements, in the same method. Most of those were relaxed by a learned potential and then loosely by DFT, which in a few left the potential's cell as it was.", "In our tests the cohesive energies of 22 transition metals missed by 0.4 eV per atom on average, and a compound carries its elements' errors in proportion.", "The states at the Fermi level are averaged over about 0.1 eV.", "A label such as Pt1 counts that element's sites, in the structure's order.", "The formation energy is relative to antiferromagnetic δ-Mn (lower in r²SCAN than its usual form), fcc Pt and α-Ga.", "Our list of phases has no other structure of this formula, so none was compared.", "r²SCAN can give a metal moments that are too large, or that the real one lacks, and can choose the wrong order."], "structure": {"cell": {"a": 3.92, "c": 7.784}, "sites": [["Mn", "1a", 0, 0, 0], ["Pt", "1c", 0.5, 0.5, 0], ["Pt", "1d", 0.5, 0.5, 0.5], ["Pt", "4i", 0, 0.5, 0.2508], ["Ga", "1b", 0, 0, 0.5]], "relaxed_in": "r²SCAN", "before_relaxation": {"source": "a calculated one from the Alexandria database", "space_group": "P4/mmm", "cell": {"a": 3.944, "c": 7.855}, "sites": [["Mn", "1a", 0, 0, 0], ["Pt", "1c", 0.5, 0.5, 0], ["Pt", "1d", 0.5, 0.5, 0.5], ["Pt", "4i", 0, 0.5, 0.2489], ["Ga", "1b", 0, 0, 0.5]]}}, "values": {"formation_energy_eV_per_atom": -0.479, "energy_above_hull_meV_per_atom": 19, "cohesive_energy_eV_per_atom": 5.5, "band_gap_eV": 0.0, "states_at_fermi_level_per_eV_per_atom": 0.8, "unenhanced_sommerfeld_coefficient_mJ_per_K2_per_mol_of_atoms": 1.89, "density_g_per_cm3": 17.98, "volume_Å3_per_atom": 14.95, "magnetic_order": "ferromagnetic", "kind_of_order_is_decided_in_this_method": true, "net_moment_μB_per_formula_unit": 4.79, "formation_energy_with_spin_orbit_eV_per_atom": -0.452, "band_gap_with_spin_orbit_eV": 0.0, "states_at_fermi_level_with_spin_orbit_per_eV_per_atom": 0.8, "dimensions_of_bonding": 3, "is_polar": false, "nearest_neighbours_Å": {"Pt–Ga": 2.76, "Pt–Pt": 2.76, "Mn–Pt": 2.77}, "neighbours": {"Mn": "12 Pt at 2.77 Å [cuboctahedron]", "Pt1": "8 Pt at 2.77 Å and 4 Mn at 2.77 Å [cuboctahedron]", "Pt2": "8 Pt at 2.76 Å and 4 Ga at 2.77 Å [cuboctahedron]", "Pt3": "8 Pt (2 at 2.76 and 6 at 2.77 Å), 2 Ga at 2.76 Å and 2 Mn at 2.77 Å [cuboctahedron]", "Ga": "12 Pt (8 at 2.76 and 4 at 2.77 Å) [cuboctahedron]"}, "shortest_distances_of_other_pairs_Å": {"Mn–Ga": 3.89, "Mn–Mn": 3.92, "Ga–Ga": 3.92}, "lowest_mixture_of_other_formulas": [{"formula": "Pt3Ga", "space_group": "P4/mbm", "share_of_atoms": 0.5, "formation_energy_eV_per_atom": -0.48, "structure_is_from": "the Materials Project"}, {"formula": "MnPt3", "space_group": "Pm-3m", "share_of_atoms": 0.5, "formation_energy_eV_per_atom": -0.515, "structure_is_from": "the Materials Project"}], "energy_above_that_mixture_meV_per_atom": 19}, "notes_on_the_results": {"notes": ["The relaxed crystal is itself among the listed phases, one from Alexandria."]}, "run_times": {"relaxation_and_ground_state": ["The learned potential PET-OMat, first guess at the structure, which DFT may not use (8 atoms): 12 s on 4 vCPUs (AMD EPYC).", "Our DFT code, r²SCAN single point, 10 runs (spin-polarised): from 9 s (8 atoms, 64 k-points) to 29 s (8 atoms, 784 k-points) on 4 vCPUs (AMD EPYC), summing to 2.8 min.", "Our DFT code, r²SCAN single point, 5 runs (spin-polarised): from 10 s (16 atoms, 192 k-points, light settings) to 57 s (32 atoms, 196 k-points) on 16 vCPUs (AMD EPYC), summing to 2.2 min.", "Our DFT code, r²SCAN relaxation, 3 runs (spin-polarised): from 11 s (8 atoms, 294 k-points, 5 steps) to 76 s (32 atoms, 196 k-points, 5 steps) on 16 vCPUs (AMD EPYC), summing to 2.1 min.", "Our DFT code, r²SCAN single point with band energies (8 atoms, 784 k-points, bands at 186 k-points, spin-polarised): 15 s on 16 vCPUs (AMD EPYC).", "Our DFT code, r²SCAN single point with density of states (8 atoms, 144 k-points, 1,152-point k-mesh for the density of states, spin-polarised): 30 s on 4 vCPUs (AMD EPYC).", "Our DFT code, r²SCAN+SOC single point with density of states (8 atoms, 144 k-points, 1,152-point k-mesh for the density of states): 21 s on 16 vCPUs (AMD EPYC).", "Together these used 93 vCPU-minutes."]}}